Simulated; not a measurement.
{"material": "amorphous Ge₄₀Ga₂₆Se₃₄", "nominal_atomic_percent": {"Ga": 26.0, "Ge": 40.0, "Se": 34.0}, "how_its_cells_were_made": "A learned potential (a NEP) cooled 6 melts of about 100 atoms (starting temperature 1200 K) at 0.7 K/ps, under 0.3 GPa, and another, PET-MAD, annealed them. VASP, in r²SCAN+rVV10 without spin, then relaxed each glass's atoms and volume at 0 K. The melts were cooled under a load, which was chosen to bring six trial glasses near their measured densities. So fast a quench leaves more disorder than a real glass has, and the composition may really crystallise or unmix.", "cell": "Number 3 of 6. One cell's values scatter about the glass's.", "atoms_in_the_cell": {"Ga": 26, "Ge": 40, "Se": 34}, "structure": {"method": "A learned potential's quench, last relaxed in r²SCAN+rVV10 by our DFT code.", "cubic_cell_side_angstrom": 13.575, "positions_angstrom": {"Ga": [[0.39, 0.78, 4.07], [11.39, 6.77, 10.56], [13.13, 9.89, 11.5], [5.51, 9.35, 4.01], [4.55, 6.81, 1.34], [5.89, 5.48, 12.23], [5.19, 2.51, 9.45], [12.52, 12.5, 8.0], [13.47, 3.11, 12.22], [0.61, 9.73, 5.53], [3.06, 12.26, 4.43], [3.31, 1.43, 12.74], [7.49, 5.56, 8.07], [4.78, 0.13, 9.47], [13.51, 13.24, 12.62], [11.1, 11.02, 3.69], [6.22, 12.92, 4.76], [0.0, 4.18, 5.1], [10.68, 3.29, 2.19], [1.41, 1.74, 9.44], [9.5, 3.36, 10.69], [0.92, 5.44, 12.25], [9.31, 10.5, 11.38], [2.06, 11.34, 9.93], [3.79, 2.82, 4.41], [11.54, 7.47, 6.81]], "Ge": [[5.28, 9.12, 11.63], [5.3, 4.53, 8.13], [3.39, 5.82, 11.78], [11.55, 8.61, 2.91], [8.4, 6.82, 4.77], [11.19, 10.3, 12.87], [4.06, 9.99, 9.56], [7.78, 7.66, 6.95], [7.64, 8.57, 3.23], [4.68, 3.36, 2.2], [6.84, 13.14, 12.31], [4.03, 8.27, 7.68], [5.79, 11.62, 8.98], [8.01, 0.79, 3.63], [9.74, 8.83, 7.71], [0.99, 6.5, 5.12], [11.24, 4.44, 4.32], [5.91, 9.09, 6.37], [6.88, 4.32, 2.17], [10.93, 0.93, 5.97], [4.72, 4.73, 5.71], [10.41, 13.5, 3.81], [10.12, 13.0, 7.7], [8.93, 11.0, 6.88], [13.33, 0.74, 6.46], [8.45, 8.21, 0.94], [10.81, 6.85, 4.56], [11.77, 4.13, 0.12], [7.82, 12.09, 10.27], [8.36, 2.45, 1.8], [10.03, 3.2, 6.12], [6.87, 6.28, 0.77], [4.24, 6.4, 9.36], [7.44, 9.77, 12.86], [6.55, 11.41, 6.74], [9.56, 4.22, 8.37], [6.95, 4.84, 4.52], [3.42, 6.87, 5.5], [10.97, 8.04, 0.5], [7.78, 1.71, 13.07]], "Se": [[11.73, 12.35, 0.38], [1.24, 12.46, 2.95], [3.49, 8.08, 12.96], [0.4, 7.79, 7.1], [2.49, 13.36, 8.59], [1.44, 11.35, 12.3], [10.15, 5.32, 12.12], [7.31, 11.78, 0.61], [12.95, 1.16, 10.63], [11.61, 5.54, 8.45], [2.66, 10.68, 6.21], [3.07, 2.98, 10.82], [0.3, 2.89, 7.49], [3.11, 4.87, 1.26], [4.17, 0.66, 5.51], [13.48, 10.54, 9.1], [1.1, 1.49, 0.18], [4.41, 13.0, 11.88], [6.36, 7.19, 10.42], [0.08, 7.49, 10.89], [7.74, 2.62, 5.45], [6.89, 3.35, 11.31], [4.99, 11.55, 3.11], [1.45, 2.94, 3.64], [4.86, 1.4, 0.93], [12.19, 10.95, 5.9], [8.4, 0.47, 8.95], [8.74, 10.58, 4.37], [9.6, 8.37, 10.09], [3.66, 8.01, 3.31], [12.0, 1.21, 2.49], [9.98, 1.51, 12.12], [0.41, 8.37, 3.44], [13.32, 5.83, 0.8]]}}, "density": {"method": "The volume that VASP's r²SCAN+rVV10 gave after the learned potential's quench.", "known_error": "It was about 4% under the measured density in 32 chalcogenide glasses and films.", "g_per_cm3": 4.91}, "thermal_conductivity": {"method": "Calculated by the harmonic theory of Allen and Feldman, in r²SCAN+rVV10 without spin, by our plane-wave PAW DFT code. That relaxed the cell's atoms again at its volume, to 0.003 eV/Å, and found its force constants by perturbation theory, at 420 eV and Γ. They were interpolated to 4×4×4 wavevectors. The long-ranged forces of the Born charges are left out in this cell, and the levels there are smeared by 0.05 eV. A mode's diffusivity sums its couplings to the others by the heat flux, and we gave that sum's delta function a Gaussian's standard deviation of 0.53 meV, which is four spacings of the lower half of the modes. The modes have Bose–Einstein statistics, and the structure is frozen at every temperature. Anharmonicity, the long free paths of sound waves, any electrons' heat and a film's interfaces are left out.", "known_error": "It usually reads low, and it failed its check on changes. For about 35 chalcogenide glasses and films at room temperature, it gave a median of about 0.75 of the measured value, and 0.6 to 1.15 for eight in ten. Most bulk selenides read about 0.7, as did Ge₂Sb₂Te₅, the best-measured film, while one laboratory's films and two Te-rich glasses mostly read high. It followed the changes among bulk Ge–Ga–Se glasses, but among like tellurides it did worse than assuming none. Other temperatures are unchecked, and many such glasses soften or crystallise below 600 K.", "at_300_k_w_per_m_k": 0.281, "along_x_y_and_z_at_300_k_w_per_m_k": [0.286, 0.304, 0.255], "by_temperature_w_per_m_k": {"100 K": 0.236, "150 K": 0.261, "200 K": 0.273, "250 K": 0.278, "300 K": 0.281, "400 K": 0.285, "500 K": 0.286, "600 K": 0.287}, "notes_on_the_results": {"cautions": ["Its response to a field was very uneven, or off by over 10% by the program's estimate, so it was run again without the field."]}}, "run_times": ["r²SCAN+rVV10 relaxation, perturbation theory with a field and Allen–Feldman sums in our DFT code (100 atoms): 2,827 s on 16 vCPUs (AMD EPYC).", "r²SCAN+rVV10 relaxation, perturbation theory and Allen–Feldman sums in our DFT code (100 atoms): 2,582 s on 16 vCPUs (AMD EPYC)."]}